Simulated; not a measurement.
{"series": "Adatoms on Cu(100) with Mg in a quarter of its top layer", "what_changes": "the adatom", "about": "These values are gathered from the members' own records, and the series may have further members that aren't given here. A pair of members is compared in the methods that have both. The methods disagree on it if two put it in opposite orders, each by more than any stated margin, and it's otherwise too close to tell if one is within that margin. Signs are counted likewise. A percentage is null where the mean size is within the margin. Agreement between methods doesn't show that they're right.", "quantities": [{"quantity": "barrier for hopping, in the easiest direction, in eV", "methods_and_checks": ["Plane-wave PAW in the DFT code. Sites and paths were searched on a learned potential that was corrected to each member's first method, and were converged in every semilocal one, while any hybrid's values are single points. A barrier for hopping is the highest saddle on the lowest route that was found from the adatom's lowest site to a copy of it, less that site's energy. On flat faces, mostly of metals, r²SCAN+rVV10's barriers have a median error of 26% against 87 measurements, which misses our mark of 20%. No strained, capped, alloyed or partly covered metal was among them."], "members": [{"member": "Co", "note": "Its own record lists a doubt, and the adatom is only metastable on the surface. A rearranged structure has an adsorption energy of -3.98 eV in r²SCAN+rVV10.", "r²SCAN+rVV10": 0.716, "PBEsol": 0.853, "RPBE": 0.622}, {"member": "Cu", "note": "Its own record lists a doubt, and the adatom is only metastable on the surface.", "r²SCAN+rVV10": 0.601, "PBEsol": 0.598, "RPBE": 0.453}, {"member": "Mo", "note": "Its own record lists a doubt, and the adatom is only metastable on the surface. A rearranged structure has an adsorption energy of -3.04 eV in r²SCAN+rVV10.", "r²SCAN+rVV10": 0.522, "PBEsol": 0.679, "RPBE": 0.472}, {"member": "Ru", "note": "Its own record lists a doubt, and the adatom is only metastable on the surface. A rearranged structure has an adsorption energy of -4.86 eV in r²SCAN+rVV10.", "r²SCAN+rVV10": 0.845, "PBEsol": 0.931, "RPBE": 0.772}, {"member": "W", "note": "Its own record lists a doubt, and the adatom is only metastable on the surface. A rearranged structure has an adsorption energy of -4.88 eV in r²SCAN+rVV10.", "r²SCAN+rVV10": 0.767, "PBEsol": 0.945, "RPBE": 0.687}], "agreement": {"margin": 0.02, "all methods": {"on_each_member's_sign": {"agree": 5, "disagree": 0}, "on_each_pair's_order": {"agree": 8, "disagree": 1, "too_close_to_tell": 1}}, "PBEsol against r²SCAN+rVV10": {"on_each_member's_sign": {"agree": 5, "disagree": 0}, "on_each_pair's_order": {"agree": 8, "disagree": 1, "too_close_to_tell": 1}, "mean_difference": 0.111, "mean_absolute_difference_as_percent_of_the_mean_size": 16.3, "mean_absolute_difference_in_changes_between_members_as_percent_of_their_mean_size": 53.3}, "RPBE against r²SCAN+rVV10": {"on_each_member's_sign": {"agree": 5, "disagree": 0}, "on_each_pair's_order": {"agree": 9, "disagree": 0, "too_close_to_tell": 1}, "mean_difference": -0.089, "mean_absolute_difference_as_percent_of_the_mean_size": 12.9, "mean_absolute_difference_in_changes_between_members_as_percent_of_their_mean_size": 26.7}}}, {"quantity": "adsorption energy, in eV", "methods_and_checks": ["Plane-wave PAW in the DFT code. Sites and paths were searched on a learned potential that was corrected to each member's first method, and were converged in every semilocal one, while any hybrid's values are single points. An adsorption energy is from the clean slab and the free atom, and is negative where the atom binds. Against 26 measured adsorption energies of metal atoms, nearly all on metals, r²SCAN+rVV10's median error is 26% (0.53 eV; always guessing the measured median gives 15%), and it binds too strongly in 21. That misses our mark of 10%."], "members": [{"member": "Co", "note": "Its own record lists a doubt, and the adatom is only metastable on the surface. A rearranged structure has an adsorption energy of -3.98 eV in r²SCAN+rVV10.", "r²SCAN+rVV10": -3.343, "PBEsol": -3.652, "RPBE": -2.65}, {"member": "Cu", "note": "Its own record lists a doubt, and the adatom is only metastable on the surface.", "r²SCAN+rVV10": -3.338, "PBEsol": -3.3, "RPBE": -2.506}, {"member": "Mo", "note": "Its own record lists a doubt, and the adatom is only metastable on the surface. A rearranged structure has an adsorption energy of -3.04 eV in r²SCAN+rVV10.", "r²SCAN+rVV10": -2.544, "PBEsol": -2.98, "RPBE": -2.115}, {"member": "Ru", "note": "Its own record lists a doubt, and the adatom is only metastable on the surface. A rearranged structure has an adsorption energy of -4.86 eV in r²SCAN+rVV10.", "r²SCAN+rVV10": -3.907, "PBEsol": -4.559, "RPBE": -3.322}, {"member": "W", "note": "Its own record lists a doubt, and the adatom is only metastable on the surface. A rearranged structure has an adsorption energy of -4.88 eV in r²SCAN+rVV10.", "r²SCAN+rVV10": -3.394, "PBEsol": -3.951, "RPBE": -2.937}], "agreement": {"margin": 0.02, "all methods": {"on_each_member's_sign": {"agree": 5, "disagree": 0}, "on_each_pair's_order": {"agree": 9, "disagree": 0, "too_close_to_tell": 1}}, "PBEsol against r²SCAN+rVV10": {"on_each_member's_sign": {"agree": 5, "disagree": 0}, "on_each_pair's_order": {"agree": 9, "disagree": 0, "too_close_to_tell": 1}, "mean_difference": -0.383, "mean_absolute_difference_as_percent_of_the_mean_size": 12.1, "mean_absolute_difference_in_changes_between_members_as_percent_of_their_mean_size": 58.5}, "RPBE against r²SCAN+rVV10": {"on_each_member's_sign": {"agree": 5, "disagree": 0}, "on_each_pair's_order": {"agree": 9, "disagree": 0, "too_close_to_tell": 1}, "mean_difference": 0.599, "mean_absolute_difference_as_percent_of_the_mean_size": 18.1, "mean_absolute_difference_in_changes_between_members_as_percent_of_their_mean_size": 37.5}}}, {"quantity": "barrier for exchange with a surface atom, in eV", "methods_and_checks": ["Plane-wave PAW in the DFT code. Sites and paths were searched on a learned potential that was corrected to each member's first method, and were converged in every semilocal one, while any hybrid's values are single points. In an exchange the adatom takes a surface atom's place, and that atom becomes the adatom. On flat faces, mostly of metals, r²SCAN+rVV10's barriers have a median error of 26% against 87 measurements, which misses our mark of 20%. No strained, capped, alloyed or partly covered metal was among them."], "members": [{"member": "Mo", "note": "Its own record lists a doubt, and the adatom is only metastable on the surface. A rearranged structure has an adsorption energy of -3.04 eV in r²SCAN+rVV10.", "r²SCAN+rVV10": 0.736, "PBEsol": 0.701, "RPBE": 0.726}, {"member": "W", "note": "Its own record lists a doubt, and the adatom is only metastable on the surface. A rearranged structure has an adsorption energy of -4.88 eV in r²SCAN+rVV10.", "r²SCAN+rVV10": 0.563, "PBEsol": 0.387, "RPBE": 0.402}], "agreement": {"margin": 0.02, "all methods": {"on_each_member's_sign": {"agree": 2, "disagree": 0}, "on_each_pair's_order": {"agree": 1, "disagree": 0}}, "PBEsol against r²SCAN+rVV10": {"on_each_member's_sign": {"agree": 2, "disagree": 0}, "on_each_pair's_order": {"agree": 1, "disagree": 0}, "mean_difference": -0.105, "mean_absolute_difference_as_percent_of_the_mean_size": 16.2, "mean_absolute_difference_in_changes_between_members_as_percent_of_their_mean_size": 81.5}, "RPBE against r²SCAN+rVV10": {"on_each_member's_sign": {"agree": 2, "disagree": 0}, "on_each_pair's_order": {"agree": 1, "disagree": 0}, "mean_difference": -0.0855, "mean_absolute_difference_as_percent_of_the_mean_size": 13.2, "mean_absolute_difference_in_changes_between_members_as_percent_of_their_mean_size": 87.3}}}]}